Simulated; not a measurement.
{"formula": "Ag2MnSnS4", "space_group": "Pmn2_1", "property": "lattice thermal conductivity", "of": {"temperature_K": 600}, "method": {"name": "the phonons' Boltzmann equation with three-phonon, four-phonon and isotope scattering but none by spins, and wave-like tunnelling between branches, on forces from r²SCAN", "program": "The DFT code, phono3py 4.13 and FourPhonon 1.3, with our own scripts for the force constants", "known_error": "In our tests near 300 K, some in PBEsol, crystals that were too anharmonic for this method or had imaginary modes came out at 0.3 to 4 times the measured value."}, "notes": ["The crystal is taken as perfectly ordered, and any mixing of its elements on one kind of site, as in a solid solution, would usually lower the conductivity, and greatly if their masses differ widely.", "Wavevectors q are in the reciprocal axes of the conventional cell.", "The values leave out spin–orbit coupling.", "The remaining notes are on the crystal's structure and ground state.", "r²SCAN can choose the wrong magnetic order, or give one to a crystal that really has none."], "caution": "Some of these results are doubtful; see the notes after them.", "values": {"conductivity_W_per_m_K": null}, "structure": {"cell": {"a": 7.896, "b": 7.143, "c": 6.694}, "sites": [["Ag", "4b", 0.253, 0.1725, 0], ["Mn", "2a", 0, 0.6576, 0.0176], ["Sn", "2a", 0, 0.3362, 0.5139], ["S", "2a", 0, 0.3465, 0.1531], ["S", "2a", 0, 0.6459, 0.6568], ["S", "4b", 0.2495, 0.8321, 0.1222]], "relaxed_in": "r²SCAN", "starting_structure": "a calculated one from the Materials Project"}, "ground_state": {"method": "r²SCAN", "program": "dft", "energy_above_hull_meV_per_atom": 5, "magnetic_order": "antiferromagnetic"}, "notes_on_the_results": {"notes": ["The conductivity isn't settled, since in displacements as large as thermal motion's at 600 K the cubic forces are 33.0% of the harmonic ones, and we trust force constants of the lattice at rest only up to 30%. The fitted force constants give no imaginary phonon.", "Its phonons' widths are on average 9.6% of their frequencies, where we trust this perturbation theory only up to 8%. Without four-phonon scattering, whose calculated rates are unsure once they are so high, the mean width would be 4.9%. The solution itself came to 0.52 W/(m K), as a mean over directions. That and the figures below may be far off, and count as no values. In our tests, crystals that were too anharmonic mostly came out at 0.4 to 0.9 times their measured conductivities, but CuI at 4 times. The force constants were fitted to the forces in 46 randomly displaced supercells, with Born charges found by perturbation theory with PBEsol+U, on the crystal as relaxed in that, with a U of 3.9 eV on Mn.", "By direction, the solution came to 0.63 W/(m K) along a, 0.42 along b and 0.50 along c.", "The forces are those of the antiferromagnetic state that was calculated, at 0 K. Its spins then have less symmetry than the crystal, so the fit averages the force constants over their domains, and misses the harmonic forces by 0.4%. Heat that the spins carry is left out, and so is their scattering of phonons. That scattering would lower the lattice's part, above all where the spins are disordered. In our test at 300 K, MnF₂, MnO and MnTe, and NiO and Fe₂O₃ with a U, came out at 0.7 to 1.4 times their measured conductivities, but Cr₂O₃ at 3.4 times.", "The heat capacity is 1.72 MJ/(m³ K). In displacements as large as classical thermal motion's, the cubic forces are 33% of the harmonic ones. The strongest bonds set that figure, which says little of a loosely held atom. Over all the modes, most of which carry little heat, the phonons' widths are on average 9.6% of their frequencies, and would be 4.9% without four-phonon scattering. Four-phonon collisions make 39% of the scattering of those that carry the heat.", "Half of the heat is carried by phonons below 25 cm⁻¹, and nine tenths below 100, in a spectrum that reaches 359 and whose widest gap runs from 149 to 177. Half is carried by free paths of over 9.2 nm, in modes that hold 0.44% of the heat capacity. Half is carried by phonons that are faster than 1.5 km/s, and half by those that live longer than 5.9 ps. These medians follow whichever modes still carry the heat, so more scattering can raise them.", "By frequency, in steps of 20 cm⁻¹ from zero, the shares of the heat are 40, 28, 8, 9, 4, 2, 2, 1, 0 and 1%, with 5% above 200. By branch, counted from the lowest at each wavevector, the first 6 carry 26, 29, 9, 4, 1 and 1%, and the other 42 together 31%.", "These are the 8 modes with the largest shares of the heat on this mesh of 441 wavevectors, each with its number of equivalent wavevectors, its frequency, speed and lifetime, and their joint share: branch 2 at q = (0, 1/7, 1/9), ×4, 17 cm⁻¹, 2.0 km/s, 26 ps, 4.6%; branch 3 at q = (0, 1/7, 0), ×2, 26 cm⁻¹, 3.8 km/s, 9.8 ps, 4.2%; branch 1 at q = (1/7, 0, 0), ×2, 10 cm⁻¹, 1.7 km/s, 52 ps, 3.8%; branch 2 at q = (0, 0, 1/9), ×2, 8 cm⁻¹, 1.5 km/s, 75 ps, 3.7%; branch 2 at q = (1/7, 0, 0), ×2, 10 cm⁻¹, 1.6 km/s, 42 ps, 2.8%; branch 1 at q = (0, 1/7, 0), ×2, 10 cm⁻¹, 1.4 km/s, 44 ps, 2.7%; branch 2 at q = (0, 1/7, 0), ×2, 11 cm⁻¹, 1.6 km/s, 35 ps, 2.6%; branch 2 at q = (1/7, 0, 1/9), ×4, 17 cm⁻¹, 1.9 km/s, 16 ps, 2.5%. The modes nearest Γ also stand for the longer waves that the mesh misses, so their shares, and those of the lowest frequencies, depend on the mesh. The four-phonon rates are sampled at random, so the lifetime and share of a mode that is scattered mostly that way can be far off.", "It would be 60% higher without four-phonon scattering, the same with one isotope of each element, and the same by relaxation times, which treat every collision as resisting the flow. Tunnelling between modes gives 34% of it, or 0.17 W/(m K), which is left out of the shares of the heat above. Our own correction for the longest sound waves, which phono3py's mesh samples poorly, gives 12% of the conductivity. In grains of 100 nm, whose walls scatter every phonon, it is 0.45 W/(m K), or 87% as much. That includes 0.17 W/(m K) of tunnelling, which was calculated again with the walls' scattering added to the modes' widths. Of the heat in those grains, tunnelling aside, half is carried below 27 cm⁻¹ and nine tenths below 121, and the lowest three branches carry 56%. With tunnelling, the conductivity within such a grain is 0.57 W/(m K) along a, 0.35 along b and 0.44 along c. Tunnelling isn't calculated again for the mean values without four-phonon scattering and with one isotope of each element, but is held at 0.17 W/(m K).", "By the fitted force constants, the lowest optical mode at Γ is 30 cm⁻¹, moving the atoms mostly along a, with 87% of its kinetic energy on Ag and 13% on S; and the lowest mode of the waves that double the cell, at q = (0, 1/2, 0), is 24 cm⁻¹, moving the atoms mostly along a, with 57% of its kinetic energy on Ag, 19% on S and 17% on Sn. Under 40 cm⁻¹ the fit can be off by tens of cm⁻¹, and can hide a weak instability. A mode can be low because its atoms are heavy, so these shares needn't show which atom is held most loosely.", "At 600 K its phonons are strongly damped. Heat then also shifts their frequencies, which is left out, and can change the value by a third or more.", "A separate calculation of its harmonic spectrum, by frozen waves, found no imaginary mode at its own wavevectors.", "The remaining notes are on the crystal's structure and ground state.", "The crystal lies 5 meV per atom above another structure of this formula, one built by analogy with a form of Ag₂ZnSnS₄, in space group I-4.", "Without a U, the gap in r²SCAN of a compound with moments on an open d shell can be several times too narrow."]}, "run_times": {"this_property": ["Drawing of randomly displaced supercells: 3 s on 4 vCPUs (AMD EPYC).", "r²SCAN single point, 50 runs (spin-polarised): from 55 s (128 atoms, 4 k-points) to 7.6 min (96 atoms, 12 k-points) on 16 vCPUs, summing to 1.9 h.", "PBEsol+U single point (32 atoms, 16 k-points, spin-polarised): 81 s on 4 vCPUs (Intel Xeon).", "PBEsol+U single point, 2 runs (32 atoms, spin-polarised): 31 s (54 k-points) and 57 s (64 k-points) on 16 vCPUs.", "PBEsol+U relaxation (32 atoms, 32 k-points, spin-polarised, 6 steps): 27 s on 16 vCPUs (AMD EPYC).", "PBEsol+U single point with band energies, 3 runs (32 atoms, 54 k-points, spin-polarised): from 51 s (bands at 6 k-points) to 6.5 min (bands at 88 k-points) on 16 vCPUs (Intel Xeon), summing to 8.6 min.", "PBEsol+U DFPT permittivity and Born charges with their ground state (32 atoms, 54 k-points, further k-points of its own for the field's response, spin-polarised): 25 min on 16 vCPUs (Intel Xeon).", "phono3py and FourPhonon, phonon Boltzmann transport with three-phonon scattering and randomly sampled four-phonon processes, after a fit of force constants to given forces (16 atoms, 441 three-phonon q-points): 4.9 min on 16 vCPUs (Intel Xeon).", "Together these used 41 vCPU-hours."]}}